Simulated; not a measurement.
{"formula": "Mn2NbAl", "space_group": "P4/mmm", "property": "orbital make-up of the electronic states", "method": {"name": "r²SCAN, with Löwdin's projections of the states", "program": "our DFT code", "known_error": "In our tests on 61 crystals, our DFT code and VASP agreed within 0.05 eV on a centre and 1 point on a share nine times in ten, but another choice of orbitals often changes a share by 10 to 60% of itself, and typically moves a centre by 0.1 eV, or by 0.3 for an early metal's d and 0.7 for a metal's p."}, "notes": ["Our DFT code projects the states on free atoms' orbitals, made orthogonal by Löwdin's method, and our own script averages over energy, so counts and shares are approximate.", "A shell's centre is the mean energy of the middle 80% of its filled states, over all its element's atoms, and its marks are the means around their 10% and 90% points. Its count includes its share of the bonds, so a formally empty shell has one too.", "Energies are from the Fermi level, and states are counted down to −12 eV, or −17 for Nb 4d and Al 3p. A shell may have gaps between its marks, so its centre is a mean and needn't be a level. Weight in a distant band can pull a mark far out, and the centre too.", "Densities of states are of both spins, and are converged to about 5%, except beside narrow peaks and in dips. Those at the Fermi level are averaged over about 0.1 eV, so beside a steep edge they take in its tail.", "The rest of the states lies in shells that aren't named, such as most elements' outer s, or in no orbital, as between the atoms. Most metals' empty p shells aren't projected on, so their neighbours' counts and shares take in part of that weight.", "The remaining notes are on the crystal's structure and ground state.", "r²SCAN can give a metal moments that are too large, or that the real one lacks, and can choose the wrong order.", "r²SCAN's large moments on Mn made several metals' volumes over 5% too large in our tests."], "values": {"filled_shells": {"Mn 3d": {"electrons_per_atom": 5.7, "centre_eV": -2.53, "lower_mark_eV": -4.0, "upper_mark_eV": -0.8}, "Nb 4d": {"electrons_per_atom": 4.4, "centre_eV": -2.49, "lower_mark_eV": -4.6, "upper_mark_eV": -0.7}, "Al 3p": {"electrons_per_atom": 2.6, "centre_eV": -3.13, "lower_mark_eV": -5.9, "upper_mark_eV": -0.8}}, "states_at_the_fermi_level_per_eV_per_atom": 0.54, "mean_states_per_eV_per_atom_in_ranges_from_the_fermi_level": {"−1.5 to 0 eV": 0.74, "−0.3 to 0 eV": 0.66, "0 to 0.3 eV": 0.44, "0 to 1.5 eV": 0.84}, "shares_at_the_fermi_level_percent": {"Mn 3d": 51, "Nb 4d": 24, "Al 3p": 9, "the rest": 16}, "states_at_the_fermi_level_per_eV_per_atom_of_its_element": {"Mn 3d": 0.55, "Nb 4d": 0.51, "Al 3p": 0.19}}, "structure": {"cell": {"a": 4.299, "c": 3.212}, "sites": [["Mn", "2e", 0, 0.5, 0.5], ["Nb", "1a", 0, 0, 0], ["Al", "1c", 0.5, 0.5, 0]], "relaxed_in": "r²SCAN", "starting_structure": "a calculated one from the Open Quantum Materials Database"}, "ground_state": {"method": "r²SCAN", "program": "our DFT code", "energy_above_hull_meV_per_atom": 58, "magnetic_order": "ferrimagnetic"}, "notes_on_the_results": {"notes": ["Within 1.5 eV of the Fermi level the density of states, per eV and atom and averaged over about 0.1 eV, is highest (1.34) at +1.35 eV. Within 1.5 eV of the Fermi level it is lowest (0.41) at +0.20 eV.", "The remaining notes are on the crystal's structure and ground state.", "The crystal lies 58 meV per atom above another structure of this formula, one from the Materials Project in space group Fm-3m."]}, "run_times": {"this_property": ["Our DFT code, r²SCAN single point with density of states (4 atoms, 704 k-points, 4,500-point k-mesh for the density of states, spin-polarised): 35 s on 4 vCPUs (AMD EPYC)."]}}